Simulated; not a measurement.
{"formula": "PbS", "space_group": "Fm-3m", "property": "sound speeds, the Debye temperature, and rough estimates of the thermal conductivity", "method": {"name": "Christoffel's equation for sound, starting from the crystal as relaxed in rVV10", "program": "VASP 6.6.1", "run_in": "rVV10", "by_quantity": ["Debye temperature, longitudinal speed of sound, transverse speed of sound: rVV10, from the elastic constants"], "in_general": "The elastic constants, from strained cells in the ground state's own method, give the speeds and the Debye temperature. Cahill's model gives the conductivity of a glass, and Slack's formula a rough one for the crystal, with no scattering calculated and the anharmonicity guessed from Poisson's ratio. In our test on 51 measured crystals, with r²SCAN's elastic constants, Slack's was typically off by a factor of 2.6, either way. The ground state's own program gives the stresses. Our own scripts fit the elastic constants to them, and apply the published formulas."}, "values": {"longitudinal_sound_speed_of_a_polycrystal_in_km/s": 3.65, "shear_sound_speed_of_a_polycrystal_in_km/s": 2.05, "Debye_mean_of_the_sound_speeds_in_km/s": 2.21, "highest_sound_speed_in_any_direction_in_km/s": 4.28, "lowest_sound_speed_in_any_direction_in_km/s": 1.63, "acoustic_impedance_of_a_polycrystal_in_MRayl": 26.4, "Debye_temperature_from_the_elastic_constants_in_K": 218, "least_lattice_thermal_conductivity_at_300_K_by_Cahill's_model_in_W/(m_K)": 0.46, "lattice_thermal_conductivity_at_300_K_by_Slack's_formula_in_W/(m_K)": 9.9}, "structure": {"cell": {"a": 6.032}, "sites": [["Pb", "4a", 0, 0, 0], ["S", "4b", 0.5, 0.5, 0.5]], "relaxed_in": "rVV10", "starting_structure": "a measured one from the Crystallography Open Database"}, "notes_on_the_results": {"notes": ["Sound, from the elastic constants by VASP's rVV10: in a polycrystal 3.65 km/s lengthwise and 2.05 in shear, from a bulk modulus of 55.7 GPa, a shear modulus of 30.5 GPa and a density of 7.24 g/cm³. Its acoustic impedance is 26.4 MRayl.", "The three waves' speeds in km/s are 4.28, 1.63 and 1.63 along a. Over all directions they range from 1.63 to 4.28.", "Debye temperature: 218 K, from a mean speed of 2.21 km/s, which is over the single crystal's directions and weights the slowest waves most.", "Cahill's model gives 0.46 W/(m K) at 300 K for the conductivity that its lattice would have as a glass, which is roughly the least that it could have.", "Slack's formula gives 9.9 W/(m K) at 300 K, for 2 atoms in the primitive cell and a Grüneisen parameter of 1.59, which is only guessed from Poisson's ratio, 0.27. No scattering of phonons was calculated."]}, "run_times": {"this_calculation": ["The learned potential PET-OMat, finite-difference Hessian to precondition DFT's relaxation, 2 runs (2 atoms): 1 s each on 4 vCPUs (AMD EPYC).", "VASP, rVV10 relaxation in a fixed cell for the elastic constants, 2 runs (2 atoms, 1,024 k-points, 1 step): 26 to 40 s each on 16 vCPUs (AMD EPYC).", "Together these used 18 vCPU-minutes."]}}